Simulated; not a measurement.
{"formula": "C9H13NO6", "space_group": "P2_1", "property": "spin–orbit splittings at the band edges", "method": {"name": "r²SCAN with spin–orbit coupling", "program": "dft", "known_error": "In our tests on 11 semiconductors with no atom heavier than tellurium, r²SCAN's split-off energies were typically 5% under the measured ones (in Carrier and Wei, arXiv:cond-mat/0403409), while its gaps are usually too narrow, and its spin splittings have had only one test against measurement (Sakano et al., arXiv:1205.3005)."}, "notes": ["The bands, and so the gap, were made self-consistent with spin–orbit coupling, with no atom moved.", "Coordinates of k are in the reciprocal axes of the conventional cell.", "The remaining notes are on the crystal's structure and ground state.", "In a crystal of molecules, the gap in r²SCAN+rVV10 was typically 35 to 45% narrower than by G₀W₀ in our tests."], "structure": {"cell": {"a": 6.656, "b": 11.139, "c": 6.777, "beta": 95.75}, "sites": [["C", "2a", 0.0127, 0, 0.1349], ["C", "2a", 0.0182, 0.6147, 0.741], ["C", "2a", 0.0281, 0.7229, 0.8759], ["C", "2a", 0.1741, 0.5639, 0.4469], ["C", "2a", 0.3014, 0.4863, 0.7498], ["C", "2a", 0.2954, 0.9134, 0.5695], ["C", "2a", 0.3893, 0.2858, 0.5902], ["C", "2a", 0.3976, 0.421, 0.5811], ["C", "2a", 0.444, 0.5174, 0.9296], ["H", "2a", 0.0157, 0.5179, 0.0239], ["H", "2a", 0.1068, 0.127, 0.374], ["H", "2a", 0.1495, 0.307, 0.9674], ["H", "2a", 0.1609, 0.9606, 0.1686], ["H", "2a", 0.1955, 0.9823, 0.6181], ["H", "2a", 0.237, 0.2559, 0.6101], ["H", "2a", 0.2077, 0.838, 0.5029], ["H", "2a", 0.3922, 0.8822, 0.6981], ["H", "2a", 0.3598, 0.5544, 0.0456], ["H", "2a", 0.4362, 0.2465, 0.4548], ["H", "2a", 0.4923, 0.2551, 0.716], ["H", "2a", 0.4461, 0.0838, 0.1079], ["H", "2a", 0.5231, 0.4366, 0.9854], ["O", "2a", 0.0728, 0.6219, 0.3234], ["O", "2a", 0.133, 0.4162, 0.8032], ["O", "2a", 0.1554, 0.2425, 0.0696], ["O", "2a", 0.1785, 0.7794, 0.931], ["O", "2a", 0.2734, 0.4632, 0.4037], ["O", "2a", 0.4108, 0.9684, 0.4255], ["N", "2a", 0.2024, 0.5887, 0.6488]], "relaxed_in": "r²SCAN+rVV10", "starting_structure": "a measured one from the Crystallography Open Database"}, "values": {"r²SCAN_gap_without_the_coupling_eV": 5.7, "r²SCAN_gap_with_the_coupling_eV": 5.7, "valence_top_at": "zone-boundary point k = (0, 0, 0.5)", "conduction_bottom_at": "Γ", "valence_spin_splitting_meV": 0, "valence_spin_splitting_coefficient_α_eV_Å": "under 0.05", "conduction_spin_splitting_meV": 0, "conduction_spin_splitting_coefficient_α_eV_Å": "under 0.05"}, "ground_state": {"method": "r²SCAN+rVV10", "program": "dft", "energy_above_hull_meV_per_atom": 215, "magnetic_order": "none"}, "notes_on_the_results": {"notes": ["Without the coupling, neither edge is a threefold level that lies clear of the other bands, so no split-off energy is given.", "Spins at the valence edge: the band's two branches lie within 1 meV of each other. Near the zone-boundary point k = (0, 0, 0.5) they have no splitting that is linear in k, or one with a coefficient under 0.05 eV Å.", "Spins at the conduction edge: the band's two branches lie within 1 meV of each other. Near Γ they have no splitting that is linear in k, or one with a coefficient under 0.05 eV Å.", "The remaining notes are on the crystal's structure and ground state.", "Its volume ends 7% smaller than in the measured structure from which it began. The calculation leaves out thermal and zero-point expansion."]}, "run_times": {"this_property": ["r²SCAN single point, 2 runs (58 atoms): 21 s (18 k-points) and 21 s (90 k-points) on 16 vCPUs (Intel Xeon).", "r²SCAN single point with band energies, 2 runs (58 atoms, 18 k-points): 15 s (bands at 32 k-points) and 23 s (bands at 69 k-points) on 16 vCPUs (AMD EPYC).", "r²SCAN+SOC single point with band energies (58 atoms, 18 k-points, with a search for the band edges over many further k-points): 3.6 min on 16 vCPUs (Intel Xeon).", "Together these used 79 vCPU-minutes."]}}